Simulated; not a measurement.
{"formula": "Sr3Co4Sn4", "space_group": "I-43m", "property": "Mössbauer parameters", "of": {"nucleus": "119Sn"}, "method": {"name": "r²SCAN", "program": "dft", "known_error": "In our tests its isomer shifts missed 27 measured ones by 0.12 mm/s on average, and its splittings were typically a quarter off, and too large for tin(II)."}, "notes": ["The parameters are for atoms at rest. Velocities are for the γ ray of 23.87 keV. The splitting has the sign of eQVzz, for the excited level's tabulated quadrupole moment Q of −132 mb (Stone, IAEA, INDC(NDS)-0833, 2021).", "The hyperfine field rests on the calculated magnetic order, leaves out its orbital and dipolar parts, and isn't given as a value. At Sb in Pd₂MnSb it was 15% too large (Phys. Rev. C 13, OSTI 7362589).", "The isomer shift is against CaSnO₃ or SnO₂, from the density at the nucleus by a straight line that is fitted to the measured shifts of 27 sites. How well it ranks similar crystals hasn't been tested.", "Spin–orbit coupling is left out, which can move the gradients at and beside Sn. In our tests it moved some heavy elements' by next to nothing, and Bi's in Bi₂Se₃ by over half.", "The gradients are those of the magnetic state, whose order, uneven filling of the orbitals or slight distortion can give a site a gradient or an asymmetry that the structure's symmetry forbids.", "A range runs over a site's atoms, which the magnetic state makes differ.", "The remaining notes are on the crystal's structure and ground state.", "r²SCAN puts the magnetic metals Cr, Fe and Co too low in energy beside many of their compounds, so one that has been made can seem unstable, most of all where that element is among its competing phases.", "A non-collinear magnetic order, of which none was calculated, may be lower.", "r²SCAN can give a metal moments that are too large, or that the real one lacks, and can choose the wrong order."], "caution": "The crystal's structure or ground state is in some doubt; see the notes after the results.", "values": {"sites": {"Sn": {"isomer_shift_mm_per_s": 1.87, "quadrupole_splitting_mm_per_s": {"from": 0.94, "to": 1.42}, "Vzz_1e21_V_per_m2": {"from": -17.1, "to": -11.4}, "asymmetry": {"from": 0.0, "to": 0.08}, "Vzz_axis": "along ⟨111⟩ (towards a neighbouring Co)", "contact_hyperfine_field_T": null}}}, "structure": {"cell": {"a": 7.987}, "sites": [["Sr", "6b", 0, 0.5, 0.5], ["Co", "8c", 0.1138, 0.1138, 0.1138], ["Sn", "8c", 0.3016, 0.3016, 0.3016]], "relaxed_in": "r²SCAN", "starting_structure": "a calculated one from the Alexandria database"}, "ground_state": {"method": "r²SCAN", "program": "dft", "energy_above_hull_meV_per_atom": 210, "magnetic_order": "ferrimagnetic", "kind_of_order_is_decided_in_this_method": false}, "notes_on_the_results": {"notes": ["At Sn the calculation gives a contact hyperfine field of +4.5 to +8.6 T, counted as positive along the crystal's net spin moment.", "By Löwdin's projections, Sn's valence shell holds 1.38 s and 3.08 p electrons, of which the p orbital along the axis of Vzz holds 1.12 electrons, and the two across it 0.98 each on average. These counts move charge from anions to cations, so they compare only between sites with like neighbours, and to about 0.03 electron. In our tests an imbalance of under 0.2 electron followed the gradient poorly. In a few test crystals an s electron was worth about +3.6 mm/s of shift, and a p electron −0.4.", "The remaining notes are on the crystal's structure and ground state.", "The magnetic order is undecided, since the lowest states are too close to rank with confidence.", "In its magnetic order, a distortion strains the crystal by up to 1.9% and shifts atoms by up to 0.09 Å, which is averaged out in the structure that is given."]}, "run_times": {"this_property": ["r²SCAN single point with electric field gradients, 2 runs (11 atoms, spin-polarised): 55 s (7×7×7 k-mesh) and 4.6 min (756 k-points) on 16 vCPUs (AMD EPYC).", "r²SCAN single point (11 atoms, 8×8×8 k-mesh, spin-polarised): 3.2 min on 16 vCPUs (AMD EPYC).", "Together these used 2.3 vCPU-hours."]}}